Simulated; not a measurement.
{"formula": "AlN", "space_group": "P6_3mc", "property": "point defect", "of": {"defect": "Fe on Al's site"}, "method": {"name": "HSE06 supercell at one k-point, with the atoms relaxed from where r²SCAN left them after a search in PBEsol, and corrected for its size, with r²SCAN's changes of energy in a larger supercell of 156 atoms", "program": "VASP 6.6.1, with our DFT code for the band gap and the permittivities, and pydefect 0.10.1 for the correction", "known_error": "Twelve levels of V to Ni in five semiconductors, none an oxide or halide, lay 0.2 eV too near the valence band on average and up to 0.75; those tests had no larger supercell and no relaxation in the hybrid. This method failed a later check on 3d metals on a host atom's site, though it would have passed without the cases in Ge. It missed 10 of 29 measured levels, and we allowed at most a fifth. With each missed one put at a band edge, it was off by 22% of the gap on average, and a guess of mid-gap by 22%. That leaves out 16 more, which it hadn't settled or hadn't been run for. Of the 14 in hosts other than Ge it missed 1, and was off by 9%, against that guess's 22%."}, "notes": ["Charges from +3 to −3 were calculated, in a supercell of 64 atoms whose images lie 9.6 Å apart. There, at one mean-value k-point, away from Γ, VASP relaxed 41 defect structures with PBEsol, and then, with r²SCAN, the best at each charge that the defect held. A relaxation stops, often at its first step in the second functional, once it is predicted to gain under 4 meV more in the first or 8 meV in the second, and that gain is counted. One that runs out of steps may have up to 50 meV left. The size correction (after Kumagai and Oba) uses a static permittivity of 7.7 to 9.1 by axis.", "Where Fe has a partly filled d or f shell, its levels are less sure, since its starting structures and spins come from semilocal functionals, and a hybrid too can misplace such a shell.", "Only the nearest neighbours are listed, so longer bonds may be left out.", "The remaining notes are on the crystal's structure and ground state.", "The gap in r²SCAN is typically 20 to 30% too narrow, by our tests."], "caution": "Some of these results are doubtful; see the notes after them.", "values": {"host_band_gap_eV": 5.6, "stable_charges": [1, 0, -1], "transition_levels": [{"charges": "+1/0", "above_valence_band_eV": 0.4, "below_conduction_band_eV": 5.2}, {"charges": "0/-1", "above_valence_band_eV": 3.3, "below_conduction_band_eV": 2.3}], "capture_of_a_carrier": {"charge_before": -1, "captures": "hole", "zero_phonon_line_eV": 3.3, "relaxation_energy_eV": 0.68, "mean_phonon_energy_meV": 87, "huang_rhys_factor": 7.9, "classical_barrier_to_nonradiative_capture_eV": 2.51, "emission_peak_if_radiative_eV": 2.62, "emission_width_at_300_K_eV": 0.59}}, "measured": ["Measured on AlN (P63mc): defect level above the valence band 3 eV (polycrystal, for Fe, acceptor, (-/0) transition, photoluminescence excitation spectroscopy).", "Measured on AlN (P63mc): defect level above the valence band 3 eV (for Fe, acceptor, (-/0), Al site, photoluminescence excitation spectroscopy).", "Measured on AlN (P63mc): defect level above the valence band 3 eV (polycrystal, for Fe, acceptor, (-/0) transition, Al site, PL excitation spectroscopy)."], "structure": {"cell": {"a": 3.107, "c": 4.979}, "sites": [["Al", "2b", "1/3", "2/3", 0], ["N", "2b", "1/3", "2/3", 0.3816]], "relaxed_in": "r²SCAN", "starting_structure": "a measured one from the Crystallography Open Database"}, "ground_state": {"method": "r²SCAN", "program": "our DFT code", "energy_above_hull_meV_per_atom": 0, "magnetic_order": "none"}, "notes_on_the_results": {"notes": ["VASP then relaxed the perfect cell and seven of the defect's structures in HSE06, on the same lattice. The perfect cell's atoms hardly moved. The valence-band top is the perfect cell's highest level, moved by r²SCAN's step from its k-point to the true top, and the gap of 5.6 eV is HSE06's by our DFT code.", "With r²SCAN, VASP also relaxed the states that are stable or nearly so in a larger supercell, of 156 atoms whose images lie 12.3 Å apart, and corrected them likewise. That changed their energies by −0.09 eV at +3, +0.02 eV at +2, −0.01 eV at +1, 0.00 eV at 0, −0.01 eV at −1 and −0.04 eV at −2. HSE06 wasn't run in that cell, and its energies at those charges are given the same changes.", "As the Fermi level rises through the gap, the defect's charge goes from +1 to 0, then −1. (+1/0) lies 0.40 eV above the valence-band top and 5.20 eV below the conduction-band bottom. (0/−1) lies 3.30 eV above the valence-band top and 2.30 eV below the conduction-band bottom.", "Counting from the valence-band top, the study from r²SCAN's energies, in the same gap, has (+2/+1) at 0.35 eV; (+1/0) at 0.99 eV; (0/−1) at 3.74 eV.", "At a charge of −1, with four unpaired electrons and 95% of the atoms' spin on one Fe, it has 4 N at 2.02 to 2.06 Å, where Al had 4 N at 1.89 Å. At a charge of 0, with five unpaired electrons and 87% of the atoms' spin on one Fe, it has 4 N at 1.96 Å, where Al had 4 N at 1.89 Å. At a charge of +1, with four unpaired electrons and 86% of the atoms' spin on one Fe, it has 4 N at 1.91 Å, where Al had 4 N at 1.89 Å.", "The defect's own relaxation in HSE06 gained 0.00 eV at +3, 0.01 eV at +2, 0.01 eV at +1, 0.00 eV at 0, 0.01 eV at −1, 0.01 eV at −2 and 0.10 eV at −3.", "At a charge of −1 the defect can capture a hole from the valence-band top, which frees 3.30 eV. The atoms then move, by 0.7 amu^½ Å in mass-weighted distance, and give 0.68 eV to phonons, so the emission peaks at 2.62 eV. Of that relaxation, 0.26 eV is the correction for the cell's size, mostly for the ions' polarisation beyond it. The motion and its forces are only those within the cell. By the forces that set off that motion, the phonons' mean energy is 87 meV, and so the Huang–Rhys factor is 7.9. That makes the band 0.57 eV wide at half its height in the cold, and 0.59 eV at 300 K. The two states' parabolas cross 2.5 eV up, which is the classical barrier to capture without light. Any error in HSE06's gap passes into these energies. Stiff modes rule the phonons' mean energy, so the Huang–Rhys factor is a lower bound. This isn't the light of a transition within Fe's own d or f shells, which wasn't calculated. In our one test, HSE06 put the emission of C in GaN 0.6 eV too low.", "HSE06 often makes so wide a gap too narrow, by a few tenths of an eV or, in the widest, by over 2 eV, so levels may lie further from one edge or both than is given, and one just inside the true gap may be missed.", "The functionals r²SCAN and HSE06 agree that this defect can turn positive (a donor level) or negative (an acceptor level), but not on its charges: in r²SCAN it is stable at a charge of +2, +1, 0 and −1; in HSE06 at +1, 0 and −1. A level counts here however deep it is, and needn't dope the crystal. Of the levels that can be compared, (+1/0) differs most: r²SCAN and HSE06 put it 18% and 7% of the way up their gaps, and differ by 11% of the gap. These results aren't independent: the hybrid starts from r²SCAN's structures and spins and tries no other charge, and r²SCAN takes HSE06's band edges. The defect wasn't calculated in DD-RSH-CAM.", "Across a series of dopants on Al's site in this crystal, r²SCAN, HSE06 and DD-RSH-CAM mostly agree on the trend of the levels that all three give as values. Among 11 dopants, 52 pairs of those levels have the same charges and lie at least 5% of the gap apart in some functional, and all three put 49 of these pairs in the same order. That leaves out any level that one of them doesn't settle, on which they may agree less. On whether a dopant can turn positive, negative, both or neither anywhere in the gap, they agree for 10 of the 13 whose stable charges all three give.", "The remaining notes are on the crystal's structure and ground state.", "Only estimates put some other structures of this formula higher, so one may still be lower. They rest partly on a stored DFT result in our DFT code's r²SCAN, and partly on structures that a learned potential relaxed, and DFT didn't."]}, "run_times": {"this_property": ["Our DFT code, r²SCAN single point (4 atoms, 320 k-points): 4 s on 4 vCPUs (AMD EPYC).", "Our DFT code, HSE06 single point (4 atoms, 144 k-points): 3 s on 16 vCPUs (AMD EPYC).", "Our DFT code, r²SCAN single point with band energies (4 atoms, 600 k-points, bands at 4 k-points): 4 s on 4 vCPUs (AMD EPYC).", "Our DFT code, r²SCAN DFPT Γ-point phonons, permittivity and Born charges with their ground state (4 atoms, 320 k-points, further k-points of its own for the field's response): 8 s on 4 vCPUs (Intel Xeon).", "pydefect, finite-size charge corrections, 55 runs: 2 to 3 s each on 4 vCPUs, summing to 1.9 min.", "Its runs, timed or not, include those on the perfect crystal, and the semilocal search for the defect's structures."]}}